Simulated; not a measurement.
{"property": "migration barrier, by several methods", "host": "Al2O3", "host_structure": "corundum", "defect": "interstitial Pd", "charge": 2, "unpaired_electrons": 2, "definition": "The highest point of the lowest path that was found on which the guest can travel without end in at least one direction, counted from the defect's lowest form (a form is a relaxed local minimum), at a fixed charge and spin. As for diffusion in equilibrium, the path needn't pass through that form, though a guest that starts there has to get out of it first. The guest may take a host atom's site while that atom stays beside it (within 3.3 Å for the lowest form, unless the path has a lower one, and about 4.7 Å on the way, or 0.3 Å more in the larger cell). It leaves out the energy to form the defect, and any trapping at others. That path is r²SCAN's, for travel in all three dimensions. A rough first look in r²SCAN tried the charges +2, +1 and 0. This one was taken as the lowest of those over part of the gap. It needn't be the stable one at a given Fermi level.", "in_every_method": "The structures are r²SCAN's, in fixed supercells on the host's r²SCAN lattice, and the other methods' values are at those. A method shares the doubts of those that it builds on. There is no zero-point, thermal or spin–orbit term, and the two functionals have no added dispersion term. The number of unpaired electrons is held. A charged cell has a uniform background, and no correction, which would nearly cancel in a barrier.", "check_against_measurements": "The only measured barriers of interstitials in oxides were of H, Li and He in TiO₂, SnO₂ and In₂O₃. The methods agreed far better with each other than with those. The search can miss a lower form or path, which no later method would mend, and a measured barrier can include trapping or be along a harder direction.", "methods": [{"method": "r²SCAN", "program": "dft", "how": "Plane-wave PAW DFT, on the host's r²SCAN lattice, with the supercell fixed and all atoms free. Forms were relaxed from many starts and joined by climbing-image elastic bands, in r²SCAN at 420 eV, in 80 sites with one mean-value k-point. The search then went on from its low forms and hops in 270 sites with the Γ point. In all it took 316 relaxations and 275 bands in r²SCAN. r²SCAN's barrier is from single points on the deciding structures, at 520 eV with one mean-value k-point. Those runs were made earlier, and aren't among the times below.", "known_error": "It missed 5 measured barriers in oxides by 0.42 eV on average (at worst 1.16 too low).", "doubts": ["Some of these results are doubtful; see the notes after them."], "barrier_eV": 2.98, "notes_on_the_results": {"doubts": ["If the spin changes on the way, to 0 unpaired electrons, the barrier in r²SCAN could be as low as 2.42 eV. The crossing between the spins wasn't calculated.", "If the spin changes on the way, to 0 unpaired electrons, the barrier in HSE06 could be as low as 2.41 eV. The crossing between the spins wasn't calculated. That was in the earlier runs, in which HSE06 also relaxed the structures."]}}, {"method": "HSE06", "program": "dft", "how": "r²SCAN's value, plus the change from r²SCAN to HSE06 in self-consistent single points, in 80 sites at 520 eV with one mean-value k-point.", "known_error": "It missed 5 measured barriers in oxides by 0.44 eV on average (at worst 1.17 too low).", "barrier_eV": 2.99}, {"method": "RPA+ on r²SCAN's orbitals", "program": "dft", "how": "r²SCAN's value, plus the change from r²SCAN to exact exchange with random-phase correlation and a local short-range correction, evaluated once on r²SCAN's orbitals. That is for the whole cell of 80 sites at 500 eV, without the cores' correlation, at the one k-point (½, ½, 0).", "known_error": "It missed 5 measured barriers in oxides by 0.47 eV on average (at worst 1.16 too low). Another k-point moved its change by up to 0.24 eV in a test with a small gap, and by 0.03 or less in four others.", "barrier_eV": 3.16, "each_run_with_its_scf": ["9.2 minutes on 32 vCPUs, with 18 GiB", "8.9 minutes on 32 vCPUs, with 17 GiB"]}, {"method": "RPA+ on HSE06's orbitals", "program": "dft", "how": "HSE06's value, plus the change from HSE06 to exact exchange with random-phase correlation and a local short-range correction, evaluated once on HSE06's orbitals. That is for the whole cell of 80 sites at 500 eV, without the cores' correlation, at the one k-point (½, ½, 0).", "known_error": "It missed 5 measured barriers in oxides by 0.47 eV on average (at worst 1.16 too low). Other k-points moved its change by up to 0.05 eV in five hops in Si and Ge.", "barrier_eV": 3.18, "each_run_with_its_scf": ["9.6 minutes on 32 vCPUs, with 26 GiB", "10.4 minutes on 32 vCPUs, with 26 GiB"]}, {"method": "CCSD(T) embedded in RPA+", "program": "dft", "how": "The value in RPA+ on HSE06's orbitals, plus the change when coupled cluster with singles, doubles and perturbative triples replaces it for a region around the defect, in the same cell and at the same k-point. It keeps about 8 to 11 virtual natural orbitals for each occupied one, with an MP2 correction for more. The rest of the crystal stays in RPA+.", "known_error": "It missed 5 measured barriers in oxides by 0.46 eV on average (at worst 1.13 too low). A larger region or more virtual orbitals moved it by up to 0.03 eV in five simple closed-shell hops.", "why_null": "It wasn't run, since a region of whole shells, with all the nearest neighbours of the atoms that change, would have over about 33 occupied orbitals, the limit that was set for these machines' memory.", "barrier_eV": null}], "structures": {"about": "r²SCAN's places in the smaller cell, in Å, of the atoms near the change, at the minimum and then at the saddle, where like atoms are paired by nearness. The saddle needn't lie beside the minimum, so the arrows needn't show a single hop, and an atom's periodic image may be nearer to the guest than the place that is shown.", "unit_cell_ang": [[4.759, 0.0, 0.0], [-2.379, 4.121, 0.0], [0.0, 0.0, 12.995]], "supercell_ang": [[4.759, 8.242, 0.0], [-4.759, 8.242, 0.0], [0.0, -5.495, 8.663]], "atoms": ["Pd 0.00 0.00 0.00 → -0.72 -0.32 -0.25", "Al -2.46 -1.42 0.26 → -2.44 -1.42 1.83", "O -4.07 -1.48 1.08 → -4.07 -1.45 1.12", "O -1.72 0.05 1.18 → -1.70 0.17 1.40", "O -1.43 -2.73 1.07 → -1.45 -2.75 1.11", "O -3.11 -2.64 -1.08 → -3.12 -2.70 -1.21", "O -0.90 -1.47 -1.18 → -0.66 -1.74 -1.55", "O -3.10 -2.85 3.24 → -3.08 -2.71 3.14", "O -3.08 -0.12 -1.07 → -3.00 -0.02 -1.16", "O -3.30 -0.01 3.25 → -3.24 -0.10 3.20", "O -0.82 1.52 -1.18 → -0.82 1.60 -1.03", "O 1.72 -0.04 -1.18 → 1.63 -0.12 -1.14", "O 0.82 -1.52 1.18 → 0.72 -1.46 1.11", "O 0.90 1.47 1.18 → 0.89 1.40 1.13", "O -0.71 -1.29 3.33 → -0.84 -1.31 3.19", "Al 0.00 0.00 -2.28 → 0.19 -0.10 -2.32", "Al 0.00 0.00 2.29 → 0.06 0.07 2.13", "Al -2.40 -1.38 4.11 → -2.37 -1.38 4.32", "Al -2.46 1.42 -0.25 → -2.52 1.47 -0.24", "Al 0.00 -2.84 -0.25 → 0.00 -2.89 -0.29", "Al -2.39 -1.39 -2.42 → -2.37 -1.44 -2.32", "Al -4.76 -2.75 -0.24 → -4.62 -2.69 -0.27", "Al -2.38 -4.11 1.92 → -2.39 -4.17 1.91", "Al -4.77 0.00 1.92 → -4.84 0.02 1.88", "Al -4.76 -2.75 2.42 → -4.84 -2.75 2.39", "Al 2.46 -1.42 0.26 → 2.40 -1.41 0.24", "Al 0.00 2.84 0.26 → -0.02 2.80 0.27", "Al 2.46 1.43 -0.26 → 2.36 1.36 -0.27", "Al 0.01 -2.76 2.43 → 0.02 -2.78 2.40", "Al -2.40 1.38 2.43 → -2.36 1.46 2.49", "O -4.01 -3.98 1.08 → -4.02 -3.98 1.10", "O -1.48 -0.03 -3.33 → -1.38 -0.06 -3.30", "O -3.85 1.37 1.08 → -3.87 1.39 1.09", "O 1.65 -2.60 -1.07 → 1.70 -2.64 -1.04", "O 3.08 0.12 1.07 → 3.05 0.11 1.06", "O -1.65 2.60 1.07 → -1.68 2.65 1.11", "O 1.43 2.73 -1.07 → 1.44 2.71 -1.09"]}, "run_times": ["r²SCAN single point, in the DFT code, 2 runs (81 atoms): 9 s each on 16 vCPUs (AMD EPYC).", "HSE06 single point, in the DFT code, 2 runs (81 atoms): 40 to 64 s each on 16 vCPUs (AMD EPYC).", "RPA+ single point on r²SCAN's orbitals, in the DFT code, 2 runs (81 atoms): 535 to 555 s each on 32 vCPUs (AMD EPYC).", "RPA+ single point on HSE06's orbitals, in the DFT code, 2 runs (81 atoms): 575 to 624 s each on 32 vCPUs (AMD EPYC)."]}